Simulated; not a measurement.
{"formula": "Ti3O5(OH)2", "space_group": "C2/m", "property": "an insulator's quasiparticle gap, as photoemission measures it", "method": {"name": "G₀W₀, starting from the crystal as relaxed in r²SCAN+rVV10", "program": "dft", "settings": {"start": "PBE"}, "as_run": ["G₀W₀ from PBE, by the DFT code, on the structure that r²SCAN+rVV10 relaxed in the DFT code, with the screening's full dependence on frequency and without spin–orbit coupling or phonons."], "by_quantity": ["band gap, least direct gap: G₀W₀ from PBE"], "in_general": "One step of many-body perturbation theory corrects a starting functional's band edges for screened exchange and correlation. Excitons, phonons and spin–orbit coupling, which usually lower absorption edges, are left out. Started from r²SCAN it averaged 0.1 eV above 24 simple solids' measured gaps, and started from HSE06 0.3, scattering by 0.2. Those tests extrapolated the basis, where this calculation takes the DFT code's correction for it, and their errors needn't hold where compact d or f levels form a band edge. The DFT code calculates the quasiparticle levels. Our own scripts extrapolate them in k-points, apply the DFT code's correction for the incomplete basis, interpolate the corrections onto the crystal's denser bands, and for heavy atoms may estimate spin–orbit coupling from its effect in r²SCAN.", "caveats": ["One step of GW depends on its start. From PBE it usually leaves gaps too narrow, most with shallow filled d levels, or where it more than doubles PBE's gap."]}, "notes": ["G₀W₀ from PBE, by the DFT code, on the structure that r²SCAN+rVV10 relaxed in the DFT code, with the screening's full dependence on frequency and without spin–orbit coupling or phonons."], "caution": "Some of these results are doubtful; see the notes after them.", "values": {"band_gap_by_G₀W₀_from_PBE_in_eV": 5.02, "least_direct_gap_by_G₀W₀_from_PBE_in_eV": 5.05, "excess_of_the_least_direct_gap_over_the_band_gap_by_G₀W₀_from_PBE_in_eV": 0.04}, "structure": {"cell": {"a": 15.793, "b": 3.724, "c": 9.412, "beta": 98.29}, "sites": [["Ti", "4i", 0.1229, 0, 0.349], ["Ti", "4i", 0.1736, 0, 0.0172], ["Ti", "4i", 0.2286, 0, 0.7162], ["O", "4i", 0.0131, 0, 0.3581], ["O", "4i", 0.0779, 0, 0.1165], ["O", "4i", 0.133, 0, 0.8322], ["O", "4i", 0.1695, 0, 0.545], ["O", "4i", 0.2393, 0, 0.244], ["O", "4i", 0.2936, 0, 0.9545], ["O", "4i", 0.3467, 0, 0.6699], ["H", "4i", 0.0163, 0, 0.104], ["H", "4i", 0.044, 0, 0.6983]], "relaxed_in": "r²SCAN+rVV10", "starting_structure": "a calculated one from the Materials Project"}, "notes_on_the_results": {"notes": ["Band gap by G₀W₀: 5.02 eV, indirect, from a point near k = (0.1, 0.17, 0.4) to the zone-boundary point k = (1, 0, −0.5). The least direct gap is 5.05 eV, at the zone-boundary point k = (0, 0, 0.5). Other k-points, in another valley or along a flat band, lie so near an edge in energy that whether the gap is direct is too close to tell. Taken at face value, the valence band is 0.03 eV lower at the zone-boundary point k = (0, 0, 0.5) than at a point near k = (0.1, 0.17, 0.4), and the conduction band is 0.01 eV higher at the zone-boundary point k = (0, 0, 0.5) than at the zone-boundary point k = (1, 0, −0.5). In r²SCAN+rVV10 the conduction-band bottom is at the zone-boundary point k = (1, 0, 0), where G₀W₀'s band is too near its own bottom to tell which is lower. Here k is in the reciprocal axes of the conventional cell.", "In PBE, G₀W₀'s two edge states lie 3.20 eV apart. With bare exact exchange in place of PBE's exchange and correlation they would lie 16.4 eV apart, so screening takes back 11.4 eV. The quasiparticles' weights Z are 0.72 at the top and 0.73 at the bottom.", "Convergence: 24 k-points, with the screening and the empty bands cut off at 100 eV, give an unconverged 5.18 eV between the final edge states. Extrapolating the mesh, from 10 and 24 points, changes that by 0.00 eV. The DFT code's own correction for the incomplete basis, taken from two further runs on that finer mesh, one without it and one with it and with the program's own choice of bands and screening cutoff, changes those states' separation by −0.16 eV. An edge lies between the mesh's points, where the correction is interpolated. The numerical error is about ±0.25 eV, mostly from the basis. That error's share from the basis isn't measured for this crystal, but is taken as 40% of the correction, and at least 0.25 eV.", "The compact d levels of Ti converge very slowly with the basis in GW, so where they form a band edge, the gap rests on the DFT code's correction for that basis, and may be off by a few tenths of an eV. But its accuracy isn't established for Ti, where the error may be larger."], "on_the_method": {"caveats": ["The compact d levels of Ti converge very slowly with the basis in GW, so where they form a band edge, the gap rests on the DFT code's correction for that basis, and may be off by a few tenths of an eV. But its accuracy isn't established for Ti, where the error may be larger.", "An edge lies between the mesh's points, where the correction is interpolated. The numerical error is about ±0.25 eV, mostly from the basis. That error's share from the basis isn't measured for this crystal, but is taken as 40% of the correction, and at least 0.25 eV."], "uncertainty_of_the_calculation": {"band gap": "0.25 eV"}}}, "run_times": {"this_calculation": ["G₀W₀@PBE quasiparticle energies with their ground state (24 atoms, 10 k-points, 702 bands, 100 eV screening cutoff): 6.4 min on 4 vCPUs (AMD EPYC).", "G₀W₀@PBE quasiparticle energies with their ground state (24 atoms, 24 k-points, 702 bands, 100 eV screening cutoff): 14 min on 16 vCPUs (Intel Xeon).", "G₀W₀@PBE quasiparticle energies without the basis correction, with their ground state (24 atoms, 24 k-points, 702 bands, 100 eV screening cutoff): 50 s on 16 vCPUs (Intel Xeon).", "G₀W₀@PBE quasiparticle energies with the basis correction, with their ground state (24 atoms, 24 k-points, 491 bands, 100 eV screening cutoff): 59 s on 16 vCPUs (Intel Xeon).", "r²SCAN+rVV10 single point with band energies (24 atoms, 36 k-points, bands at 10 k-points): 5 s on 16 vCPUs (AMD EPYC).", "Together these used 4.8 vCPU-hours."]}}